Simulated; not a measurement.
{"formula": "Y2NiRh3", "space_group": "P6_3/mmc", "property": "relaxed structure and formation energy", "method": {"name": "r²SCAN", "program": "dft", "known_error": "On magnetic metals in our tests, it missed measured formation enthalpies by 0.08 eV per atom and volumes by 2% on average. Its competing phases and elements may have used any of our builds. Put on one zero, their energies agreed within 0.13 meV per atom in nine of ten, but about one magnetic run in fifty ended in another state."}, "notes": ["A learned potential took the relaxation's first steps, and DFT finished it. No distortion of lower symmetry was looked for, except any that an order of spins or orbitals brings, so the crystal may be unstable against one.", "The hull is built from a list of measured and predicted phases of these elements, in the same method. Most of those were relaxed by a learned potential and then loosely by DFT, which in a few left the potential's cell as it was.", "In our tests the cohesive energies of 22 transition metals missed by 0.4 eV per atom on average, and a compound carries its elements' errors in proportion.", "The states at the Fermi level are averaged over about 0.1 eV.", "The formation energy is relative to hcp Y (ferromagnetic in r²SCAN, unlike the real metal; the moments lower that metal by about 40 meV per Y atom), ferromagnetic fcc Ni and fcc Rh.", "r²SCAN can give a metal moments that are too large, or that the real one lacks, and can choose the wrong order."], "structure": {"cell": {"a": 5.343, "c": 8.282}, "sites": [["Y", "4f", "1/3", "2/3", 0.063], ["Ni", "2a", 0, 0, 0], ["Rh", "6h", 0.8341, 0.6682, 0.25]], "relaxed_in": "r²SCAN", "before_relaxation": {"source": "a calculated one from the Alexandria database", "space_group": "P6_3/mmc", "cell": {"a": 5.383, "c": 8.392}, "sites": [["Y", "4f", "1/3", "2/3", 0.0627], ["Ni", "2a", 0, 0, 0], ["Rh", "6h", 0.8338, 0.6676, 0.25]]}}, "values": {"formation_energy_eV_per_atom": -0.647, "energy_above_hull_meV_per_atom": 51, "cohesive_energy_eV_per_atom": 5.52, "band_gap_eV": 0.0, "states_at_fermi_level_per_eV_per_atom": 0.6, "unenhanced_sommerfeld_coefficient_mJ_per_K2_per_mol_of_atoms": 1.41, "density_g_per_cm3": 8.84, "volume_Å3_per_atom": 17.06, "magnetic_order": "ferromagnetic", "kind_of_order_is_decided_in_this_method": true, "net_moment_μB_per_formula_unit": 0.86, "dimensions_of_bonding": 3, "is_polar": false, "nearest_neighbours_Å": {"Ni–Rh": 2.58, "Y–Rh": 3.02}, "neighbours": {"Y": "9 Rh (3 at 3.02 and 6 at 3.09 Å), 4 Y (1 at 3.10 and 3 at 3.26 Å) and 3 Ni at 3.13 Å", "Ni": "6 Rh at 2.58 Å and 6 Y at 3.13 Å [icosahedron]", "Rh": "2 Ni at 2.58 Å, 4 Rh (2 at 2.66 and 2 at 2.68 Å) and 6 Y (2 at 3.02 and 4 at 3.09 Å) [icosahedron]"}, "lowest_mixture_of_other_formulas": [{"formula": "YRh2", "space_group": "Fd-3m", "share_of_atoms": 0.6, "formation_energy_eV_per_atom": -0.774, "structure_is_from": "the Materials Project"}, {"formula": "YNi5", "space_group": "P6/mmm", "share_of_atoms": 0.2, "formation_energy_eV_per_atom": -0.292, "structure_is_from": "the Materials Project"}, {"formula": "YRh", "space_group": "Pm-3m", "share_of_atoms": 0.2, "formation_energy_eV_per_atom": -0.874, "structure_is_from": "the Materials Project"}], "energy_above_that_mixture_meV_per_atom": 51}, "notes_on_the_results": {"notes": ["Another structure of this formula, one built by analogy with a form of Tb₂Co₃Ni, in space group R-3m, lies 48 meV per atom below the crystal. That structure has a formation energy of −0.695 eV per atom and 16.9 Å³ per atom, and is listed with 6 atoms in its primitive cell. On its own mesh of k-points, that structure's gap is zero in r²SCAN."]}, "run_times": {"relaxation_and_ground_state": ["The learned potential PET-OMat, first guess at the structure, which DFT may not use (12 atoms): 8 s on 4 vCPUs (AMD EPYC).", "r²SCAN single point, 4 runs (12 atoms): from 15 s (320 k-points, light settings) to 37 s (384 k-points, spin-polarised, light settings) on 4 vCPUs (Intel Xeon), summing to 96 s.", "r²SCAN single point, 11 runs (spin-polarised): from 13 s (12 atoms, 320 k-points, light settings) to 3.5 min (48 atoms, 216 k-points) on 16 vCPUs, summing to 11 min.", "r²SCAN relaxation, 4 runs (spin-polarised): from 18 s (12 atoms, 245 k-points, 5 steps) to 88 s (24 atoms, 147 k-points, 4 steps) on 16 vCPUs (Intel Xeon), summing to 3.9 min.", "r²SCAN single point (24 atoms, 160 k-points, spin-polarised, light settings): 56 s on 16 vCPUs (Intel Xeon).", "r²SCAN single point with band energies (12 atoms, 864 k-points, bands at 95 k-points, spin-polarised): 42 s on 16 vCPUs (Intel Xeon).", "Together these used 4.6 vCPU-hours."]}}